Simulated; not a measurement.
{"formula": "Rb3GaCl6", "space_group": "Cmc2_1", "property": "Bader charges", "method": {"name": "r²SCAN+rVV10, with Bader's analysis of the density", "program": "our DFT code", "known_error": "In our tests on over 100 crystals, our DFT code's and VASP's mean charges of an element differed by 0.01 e in the median, and by about 0.3 e at most, in perchlorates, where our DFT code's match a calculation with all the electrons."}, "notes": ["Sites are numbered by element in the order of the structure's list, and are given only where an element's atoms differ by 0.05 e or more.", "A Bader charge is not an oxidation state: in a salt it's usually smaller, and in an alloy it also counts how the atoms share the space.", "Our own script averages the atoms' charges, and gives any maximum of the density on a bond between two like atoms of a non-metal or metalloid to those atoms.", "The remaining notes are on the crystal's structure and ground state.", "The gap of a halide in r²SCAN+rVV10 is typically 25 to 35% too narrow, by our tests."], "caution": "The crystal's structure or ground state is in some doubt; see the notes after the results.", "structure": {"cell": {"a": 13.723, "b": 12.418, "c": 7.512}, "sites": [["Rb", "4a", 0, -0.0033, 0], ["Rb", "8b", 0.1871, 0.3805, 0.1019], ["Ga", "4a", 0, 0.2913, 0.6832], ["Cl", "4a", 0, 0.284, 0.3957], ["Cl", "4a", 0, 0.455, 0.7894], ["Cl", "8b", 0.1216, 0.2014, 0.7964], ["Cl", "8b", 0.1855, 0.086, 0.2425]], "relaxed_in": "r²SCAN+rVV10", "starting_structure": "a calculated one from the Alexandria database"}, "values": {"mean_charges_e": {"Rb": 0.87, "Ga": 1.64, "Cl": -0.71}, "charges_of_unlike_sites_e": {"Cl1": -0.62, "Cl2": -0.64, "Cl3": -0.64, "Cl4": -0.85}, "mean_basin_volumes_Å3": {"Rb": 28.3, "Ga": 10.8, "Cl": 35.1}}, "ground_state": {"method": "r²SCAN+rVV10", "program": "our DFT code", "energy_above_hull_meV_per_atom": 73, "magnetic_order": "none"}, "notes_on_the_results": {"notes": ["The basins leave out 4% of the cell, where the density is under 0.001 electrons per bohr³.", "The remaining notes are on the crystal's structure and ground state.", "The crystal's relaxation moved far from the starting structure."]}, "run_times": {"this_property": ["Our DFT code, r²SCAN+rVV10 single point with Bader charges (20 atoms, 75 k-points): 17 s on 16 vCPUs (Intel Xeon)."]}}